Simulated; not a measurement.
{"formula": "Y2Sc2CBi2", "space_group": "I4/mmm", "property": "magnetic ordering temperature, exchange couplings and magnons", "method": {"name": "r²SCAN linear response, with a classical Monte Carlo", "program": "The DFT code and UppASD 6.0.2"}, "notes": ["The spins are turned slightly, with all the electrons free to relax, and the energy is mapped on E = −Σ J e·e over pairs of unit vectors, so a positive J favours parallel spins.", "The Curie–Weiss temperature is much rougher than an ordering temperature, and can have the wrong sign where couplings compete.", "A coupling's neighbours are the number of such pairs that an atom of its first site has, on average.", "The values leave out spin–orbit coupling."], "caution": "Some of these results are doubtful; see the notes after them.", "structure": {"cell": {"a": 4.549, "c": 15.95}, "sites": [["Y", "4e", 0, 0, 0.1574], ["Sc", "4c", 0, 0.5, 0], ["C", "2a", 0, 0, 0], ["Bi", "4e", 0, 0, 0.3602]], "relaxed_in": "r²SCAN", "starting_structure": "a calculated one from the Alexandria database"}, "values": {"curie_temperature_K": 187, "mean_field_temperature_K": 238, "curie_weiss_temperature_K": 238, "model_keeps_the_order": true, "magnon_bandwidth_meV": 437, "mean_spins_with_what_they_induce_μB": {"Y": 0.32, "Sc": 0.43}, "chief_couplings": [{"pair": "Sc–Sc", "distance_Å": 3.22, "neighbours": 4, "J_meV": 2.67}, {"pair": "Sc–Sc", "distance_Å": 4.55, "neighbours": 4, "J_meV": 4.23}, {"pair": "Y–Sc", "distance_Å": 3.39, "neighbours": 4, "J_meV": 5.56}, {"pair": "Y–Sc", "distance_Å": 5.67, "neighbours": 8, "J_meV": 0.98}, {"pair": "Y–Sc", "distance_Å": 5.92, "neighbours": 4, "J_meV": 1.72}, {"pair": "Y–Y", "distance_Å": 4.37, "neighbours": 4, "J_meV": 3.43}, {"pair": "Y–Y", "distance_Å": 6.78, "neighbours": 4, "J_meV": 1.56}]}, "ground_state": {"method": "r²SCAN", "program": "dft", "energy_above_hull_meV_per_atom": 0, "magnetic_order": "ferromagnetic"}, "notes_on_the_results": {"notes": ["No d or f shell in it has a moment of over 0.25 μB, so the model takes the atoms with the largest moments for its spins. Such moments needn't act as rigid spins, so its temperatures may be far off.", "In this calculation it is a metal.", "All of one atom's couplings add up to: Y +50.5, Sc +69.9 meV. The model fades them out between 12 and 24 Å, and each sum is of the faded ones, though the chief couplings are given whole.", "In the model this order is stable against every small turn, so no spiral, canting or other order lies lower.", "Moments this small change their size as they turn, which the model leaves out, so the temperatures may be wrong by a factor of two or more.", "The magnons are from linear spin-wave theory without anisotropy, and the stiffness D of ħω = Dq² is 322 meV Å², the geometric mean of three principal values that run from 170 to 1200. That is an exchange stiffness A of 1.2 pJ/m. But the long waves depend too much on distant couplings for that to be given as a value. The higher magnons would be broadened by the electrons' spin flips. The model holds these small moments at a fixed size, so its magnons may be far off.", "The response is on a k-mesh of 512 points, with a smearing of 0.1 eV.", "A metal's distant couplings converge slowly. In our test on 142 metals of up to 16 atoms, by the force theorem, a k-mesh 1.5 times as fine, with the couplings faded out by 36 Å, changed the mean-field temperature by a median 1%. It changed those stiffnesses and magnon speeds that we would give as values by a median 3%, and one in ten by over 14%, and it reversed the order's stability against small turns in 9 of the metals.", "The remaining notes are on the crystal's structure and ground state.", "DFT often gives a metal weak moments that the real one lacks, so this one's may not be real."]}, "run_times": {"this_property": ["r²SCAN single point (7 atoms, 100 k-points, spin-polarised, light settings): 8 s on 4 vCPUs (AMD EPYC).", "r²SCAN single point with exchange couplings (7 atoms, 512 k-points, spin-polarised): 14 min on 8 vCPUs (Intel Xeon).", "UppASD, classical Heisenberg Monte Carlo temperature scan with the model's ground state and spin waves (4 spins and 2,791 couplings per cell, supercells of some thousands of spins): 5.1 min on 4 vCPUs (AMD EPYC).", "Together these used 2.3 vCPU-hours."]}}